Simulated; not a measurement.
{"formula": "C10H7BrN2O2", "space_group": "P-1", "property": "refractive index and optical absorption", "method": {"name": "r²SCAN+rVV10 by independent particles, moved to HSE06's gap, without excitons, local fields, phonons or spin–orbit coupling", "program": "dft", "known_error": "In our tests on three crystals of molecules or rare-gas atoms the refractive index was 6 to 9% too high, partly because their relaxed cells are denser than the measured ones."}, "notes": ["Local fields, which are strong in a molecule or a molecular ion, would lower the index most along its bonds, and can halve the birefringence, though they hardly changed a carbonate's.", "The onsets rest on HSE06's gap, which is too narrow in such crystals, and leave out excitons, which lower a real edge and so take back much of that error, or reverse it. In our two tests, that gap lay 0.3 and 0.4 eV above the measured edge of absorption.", "Coordinates of k are in the reciprocal axes of the conventional cell."], "caution": "Some of these results are doubtful; see the notes after them.", "structure": {"cell": {"a": 5.851, "b": 7.409, "c": 11.299, "alpha": 76.85, "beta": 77.7, "gamma": 86.46}, "sites": [["C", "2i", 0.0237, 0.4482, 0.3583], ["C", "2i", 0.024, 0.9485, 0.7349], ["C", "2i", 0.0455, 0.6184, 0.1476], ["C", "2i", 0.0638, 0.1177, 0.1358], ["C", "2i", 0.0822, 0.4402, 0.7312], ["C", "2i", 0.1479, 0.9485, 0.3128], ["C", "2i", 0.2569, 0.396, 0.327], ["C", "2i", 0.2793, 0.5631, 0.1169], ["C", "2i", 0.349, 0.9491, 0.2129], ["C", "2i", 0.3852, 0.4505, 0.2066], ["H", "2i", 0.0763, 0.5968, 0.5483], ["H", "2i", 0.1457, 0.8764, 0.4073], ["H", "2i", 0.1987, 0.9187, 0.6885], ["H", "2i", 0.2262, 0.2125, 0.9093], ["H", "2i", 0.2623, 0.3953, 0.7068], ["H", "2i", 0.3778, 0.6129, 0.0237], ["H", "2i", 0.4335, 0.5929, 0.8172], ["O", "2i", 0.29, 0.054, 0.1039], ["O", "2i", 0.4581, 0.1215, 0.7888], ["N", "2i", 0.0446, 0.778, 0.9431], ["N", "2i", 0.0661, 0.2694, 0.9397], ["Br", "2i", 0.4003, 0.2461, 0.4527]], "relaxed_in": "r²SCAN+rVV10", "starting_structure": "a measured one from the Crystallography Open Database"}, "values": {"refractive_index_at_long_wavelengths": 2.07, "electronic_permittivity": 4.27, "refractive_index_at_589_nm": 2.53, "refractive_index_at_589_nm_by_polarisation": {"at 25° from b": 1.56, "at 41° from a": 1.92, "at 43° from c": 3.62}, "birefringence_at_long_wavelengths": 1.124, "birefringence_at_589_nm": 2.061, "abbe_number": null, "onset_of_direct_absorption_at_1_per_μm_eV": 2.34, "onset_above_band_gap_eV": 0.1, "onset_of_direct_absorption_at_10_per_μm_eV": 2.51, "direct_absorption_at_589_nm_per_μm": 0, "efficiency_of_an_ideal_solar_cell_0.5_μm_thick_by_direct_absorption_percent": 13.3}, "ground_state": {"method": "r²SCAN+rVV10", "program": "dft", "energy_above_hull_meV_per_atom": 346, "magnetic_order": "none"}, "notes_on_the_results": {"notes": ["Every transition is moved up by 0.58 eV, which makes the least direct gap 2.25 eV, as in HSE06. That is also its band gap, to within 0.02 eV.", "The transition across r²SCAN+rVV10's least direct gap, at the zone-boundary point k = (0.5, 0.5, 0), is forbidden or nearly so: its Kane energy 2|p|²/m is under 0.01 eV. The first transition at that point whose mean Kane energy is 1 eV or more lies 0.28 eV higher.", "Some polarisation reaches 1 per μm at 2.29 eV, but from 3.33 to 3.80 eV none does, and only at 3.94 eV do they all. The first polarisation lies at 44° from a and the last at 39° from b, 65° apart. In between, the strongest absorption falls back to 0.00 per μm, at 3.33 eV.", "Up to 9 eV, the mean ε₂, smoothed by 0.1 eV, has peaks of 11 at 2.7 eV, 1.7 at 4.9 eV and 2.6 at 6.4 eV.", "The mean index rises by 2.2273 from 656 to 486 nm, for an Abbe number of 0.7, which doesn't count, since the crystal absorbs at or near those wavelengths.", "Sunlight (AM1.5G) offers 10.0 mA/cm² above the band gap of 2.24 eV, of which a film 500 nm thick on a mirror, with no reflection at its front, absorbs 7.5. With only the radiative loss of a perfect absorber with that gap, a film's efficiency would be 13.3%.", "A weaker band lies below the main absorption, and the onset at 1 per μm may be either's.", "The remaining notes are on the crystal's structure and ground state.", "In our tests on crystals of molecules, so narrow a gap in r²SCAN+rVV10 was typically 25 to 40% narrower than HSE06's, which may itself be too narrow."]}, "run_times": {"this_property": ["HSE06 single point with band energies (44 atoms, 24 k-points, bands at 4 k-points): 26 s on 32 vCPUs (Intel Xeon).", "r²SCAN+rVV10 single point with independent-particle optics (44 atoms, 36 k-points, 187 bands, k·p interpolation between the k-points): 32 s on 16 vCPUs (AMD EPYC).", "r²SCAN+rVV10 single point with independent-particle optics (44 atoms, 36 k-points, 1 k-point for the optics, 58 empty bands): 18 s on 16 vCPUs (AMD EPYC).", "Together these used 27 vCPU-minutes."]}}